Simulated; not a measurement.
{"formula": "C32H20Co2N2O8", "space_group": "C2/m", "property": "electric field gradients and quadrupole couplings", "method": {"name": "r²SCAN+rVV10", "program": "dft", "known_error": "In our tests on 74 crystals, 83 quadrupole couplings of various elements lay typically 10% from the measured ones, and within 25% four times in five, though small ones can be far off."}, "notes": ["The gradients are for atoms at rest. Vzz is the tensor's principal value of largest size. A coupling is the size of eQVzz/h, for the isotope's tabulated quadrupole moment Q (Stone, IAEA, INDC(NDS)-0833, 2021). A site's number counts its element's sites in the structure's order.", "Our tests had no ²H, and no ¹⁴N in a molecule. Where water or a CH₃, NH₃ or NH₄ group turns, a measured coupling is an average, and can be far smaller.", "The remaining notes are on the crystal's structure and ground state.", "The gap in r²SCAN+rVV10 is typically 20 to 30% too narrow, by our tests."], "values": {"sites": {"N": {"Vzz_1e21_V_per_m2": -7.81, "asymmetry": 0.42, "isotope": "14N", "quadrupole_coupling_size_MHz": 3.86, "highest_NQR_line_MHz": 3.3}, "H1": {"Vzz_1e21_V_per_m2": 2.82, "asymmetry": 0.08, "isotope": "2H", "quadrupole_coupling_size_MHz": 0.195, "highest_NQR_line_MHz": 0.15}, "H2": {"Vzz_1e21_V_per_m2": 2.85, "asymmetry": 0.07, "isotope": "2H", "quadrupole_coupling_size_MHz": 0.197, "highest_NQR_line_MHz": 0.151}, "H3": {"Vzz_1e21_V_per_m2": 2.89, "asymmetry": 0.06, "isotope": "2H", "quadrupole_coupling_size_MHz": 0.2, "highest_NQR_line_MHz": 0.153}, "H4": {"Vzz_1e21_V_per_m2": 2.94, "asymmetry": 0.05, "isotope": "2H", "quadrupole_coupling_size_MHz": 0.203, "highest_NQR_line_MHz": 0.155}, "H5": {"Vzz_1e21_V_per_m2": 2.9, "asymmetry": 0.07, "isotope": "2H", "quadrupole_coupling_size_MHz": 0.201, "highest_NQR_line_MHz": 0.154}, "H6": {"Vzz_1e21_V_per_m2": 2.85, "asymmetry": 0.07, "isotope": "2H", "quadrupole_coupling_size_MHz": 0.197, "highest_NQR_line_MHz": 0.151}, "Co": {"Vzz_1e21_V_per_m2": -8.49, "asymmetry": 0.13, "Vzz_axis": "at 90° to its shortest bond (to O)", "isotope": "59Co", "quadrupole_coupling_size_MHz": 86.3, "highest_NQR_line_MHz": 18.5}, "C1": {"Vzz_1e21_V_per_m2": 2.87, "asymmetry": 0.74}, "C2": {"Vzz_1e21_V_per_m2": 2.72, "asymmetry": 0.76}, "C3": {"Vzz_1e21_V_per_m2": 3.32, "asymmetry": 0.1}, "C4": {"Vzz_1e21_V_per_m2": 2.83, "asymmetry": 0.3}, "C5": {"Vzz_1e21_V_per_m2": 2.71, "asymmetry": 0.2}, "C6": {"Vzz_1e21_V_per_m2": 3.2, "asymmetry": 0.57}, "C7": {"Vzz_1e21_V_per_m2": 3.22, "asymmetry": 0.12}, "C8": {"Vzz_1e21_V_per_m2": 2.86, "asymmetry": 0.1}, "C9": {"Vzz_1e21_V_per_m2": 1.91, "asymmetry": 0.73}, "O1": {"Vzz_1e21_V_per_m2": 10.2, "asymmetry": 0.71, "isotope": "17O", "quadrupole_coupling_size_MHz": 6.3, "highest_NQR_line_MHz": 1.75}, "O2": {"Vzz_1e21_V_per_m2": 10.0, "asymmetry": 0.8, "isotope": "17O", "quadrupole_coupling_size_MHz": 6.19, "highest_NQR_line_MHz": 1.69}}}, "structure": {"cell": {"a": 7.279, "b": 20.285, "c": 9.33, "beta": 112.45}, "sites": [["N", "4i", 0.1409, 0, 0.1533], ["H", "4i", 0.0996, 0, 0.7807], ["H", "4i", 0.3517, 0, 0.0555], ["H", "8j", 0.0429, 0.231, 0.1172], ["H", "8j", 0.0625, 0.3943, 0.1081], ["H", "8j", 0.1859, 0.2223, 0.3989], ["H", "8j", 0.2284, 0.3297, 0.9641], ["Co", "4i", 0.3684, 0, 0.3831], ["C", "4i", 0.0546, 0, 0.8789], ["C", "4i", 0.1936, 0, 0.0305], ["C", "8j", 0.0333, 0.2016, 0.8257], ["C", "8j", 0.0448, 0.1606, 0.5855], ["C", "8j", 0.0472, 0.1974, 0.3345], ["C", "8j", 0.1727, 0.4163, 0.4019], ["C", "8j", 0.1981, 0.3675, 0.1688], ["C", "8j", 0.2089, 0.1685, 0.9102], ["C", "8j", 0.223, 0.128, 0.6698], ["O", "8j", 0.0007, 0.4347, 0.6863], ["O", "8j", 0.2397, 0.0649, 0.4592]], "relaxed_in": "r²SCAN+rVV10", "starting_structure": "a measured one from the Crystallography Open Database"}, "ground_state": {"method": "r²SCAN+rVV10", "program": "dft", "energy_above_hull_meV_per_atom": 205, "magnetic_order": "none"}, "notes_on_the_results": {"notes": ["By Löwdin's projections, Co's d orbitals hold 7.50 electrons, and dxy + dx²−y² − (dxz + dyz)/2 − dz² is −0.53, with z along the axis of Vzz. These counts move charge from anions to cations, so they compare only between sites with like neighbours, and to about 0.03 electron. A positive imbalance makes Vzz more positive, but uneven p orbitals, which aren't counted, often outweigh it.", "The remaining notes are on the crystal's structure and ground state.", "Its volume ends 7% smaller than in the measured structure from which it began. The calculation leaves out thermal and zero-point expansion.", "The crystal's relaxation began in space group P-1 with 64 atoms in the primitive cell, and ended within 0.03 Å of the higher symmetry of space group C2/m."]}, "run_times": {"this_property": ["r²SCAN+rVV10 single point with electric field gradients (64 atoms, 75 k-points): 33 s on 16 vCPUs (AMD EPYC).", "r²SCAN+rVV10 single point (64 atoms, 75 k-points): 64 s on 16 vCPUs (AMD EPYC).", "Together these used 26 vCPU-minutes."]}}